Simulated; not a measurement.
{"formula": "Na2Li3CoO4", "space_group": "Pnnm", "property": "electronic permittivity and Born charges", "method": {"name": "HSE06 perturbation theory, with the ions held, on the structure from r²SCAN+U (U = 2.3 eV on Co), in its magnetic order", "program": "dft", "known_error": "In our tests of HSE06 on 15 magnetic insulators, beside four in which it gave no value or didn't finish, the electronic permittivity was typically 6% from the measured one, and no crystal's mean error was much over 10%, except in two compounds of Eu, whose values were 20 and 51% too high."}, "notes": ["The indices and the reflectance, at normal incidence, hold well below the gap and above the vibrations, and the polarisability is by Clausius and Mossotti's relation. A single permittivity is a mean over directions, and the single index and the reflectance follow from the mean electronic permittivity. The principal indices are listed lowest first, and the birefringence is their spread.", "Tensors have x along a and y in the plane of a and b, and a Born tensor is that of the atom at its site's listed position, with a row for each direction of the field. An element's sites are numbered in the structure's order.", "The structure's stability wasn't tested in HSE06.", "The remaining notes are on the crystal's structure and ground state.", "In our tests on oxides, the gap in r²SCAN with a U missed measured ones by 0.5 eV on average, and was about as often too wide as too narrow.", "r²SCAN+U can choose the wrong magnetic order, or give one to a crystal that really has none."], "structure": {"cell": {"a": 7.913, "b": 8.1, "c": 6.524}, "sites": [["Na", "4e", 0, 0, 0.2423], ["Na", "4g", 0.2589, 0.2451, 0], ["Li", "4g", 0.2639, 0.9055, 0], ["Li", "8h", 0.0147, 0.3496, 0.2567], ["Co", "4g", 0.2239, 0.6143, 0], ["O", "4g", 0.0444, 0.774, 0], ["O", "4g", 0.4395, 0.7192, 0], ["O", "8h", 0.1962, 0.5141, 0.2499]], "relaxed_in": "r²SCAN+U (U = 2.3 eV on Co)", "starting_structure": "a calculated one from the Materials Project"}, "values": {"electronic_permittivity": 3.13, "refractive_index": 1.77, "principal_refractive_indices": [1.753, 1.765, 1.794], "birefringence": 0.041, "reflectance_below_the_gap": 0.077, "electronic_polarisability_Å3_per_formula_unit": 10.4, "electronic_permittivity_tensor": [[3.12, 0, 0], [0, 3.07, 0], [0, 0, 3.22]], "born_charges_e": [{"site": "Na1", "mean": 1.03, "tensor": [[1.04, 0.05, 0], [0.17, 1.08, 0], [0, 0, 0.97]]}, {"site": "Na2", "mean": 1.13, "tensor": [[1.18, 0, 0], [-0.08, 1.08, 0], [0, 0, 1.12]]}, {"site": "Li1", "mean": 1.11, "tensor": [[0.75, 0.06, 0], [0.1, 1.22, 0], [0, 0, 1.34]]}, {"site": "Li2", "mean": 0.94, "tensor": [[0.98, -0.04, 0.31], [0.18, 0.9, -0.21], [0.11, -0.27, 0.93]]}, {"site": "Co", "mean": 2.43, "tensor": [[2.26, 0.18, 0], [0.24, 2.24, 0], [0, 0, 2.77]]}, {"site": "O1", "mean": -1.84, "tensor": [[-1.97, 0.37, 0], [0.29, -2.07, 0], [0, 0, -1.48]]}, {"site": "O2", "mean": -1.93, "tensor": [[-2.32, -0.42, 0], [-0.33, -1.85, 0], [0, 0, -1.61]]}, {"site": "O3", "mean": -1.9, "tensor": [[-1.46, -0.02, 0.1], [-0.16, -1.75, 0.71], [0.03, 0.6, -2.49]]}]}, "ground_state": {"method": "r²SCAN+U", "program": "dft", "energy_above_hull_meV_per_atom": 0, "magnetic_order": "antiferromagnetic"}, "run_times": {"this_property": ["HSE06 single point (40 atoms, 3×3×3 k-mesh, spin-polarised): 13 min on 16 vCPUs (Intel Xeon).", "HSE06 DFPT permittivity and Born charges with their ground state (40 atoms, 3×3×3 k-mesh, further k-points of its own for the field's response, spin-polarised): 18 min on 32 vCPUs (Intel Xeon).", "Together these used 13 vCPU-hours."]}}